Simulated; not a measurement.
{"formula": "SrCo2P2", "space_group": "I4/mmm", "property": "surface energy and work function", "of": {"face": "(0 0 1)", "termination": "half a plane of Sr, with P at 1.76 Å beneath it as cut"}, "method": {"name": "r²SCAN on a slab", "program": "dft", "known_error": "In our r²SCAN tests on four faces of Fe and Ni, work functions were 0.25 to 1.0 eV too low, and Fe's mean surface energy matched measurement; other magnets' are untested."}, "notes": ["Those differ slightly, which adds to the error of any difference between the runs, and can by itself fail a check.", "The slab was started in the crystal's magnetic order, and no other was tried at the face.", "The surface stress is rough: in our test on one face of a metal, it went from 0.8 to 1.9 N/m with the mesh and the thickness.", "The moments are sizes, for each element's outermost atoms, however deep those lie. Each is within a sphere whose radius is about 0.4 of its atom's shortest bond, so a change in that bond at the face changes the value by that alone.", "The cut leaves half of one plane on each side, and a face that ends in a whole plane can have very different values.", "The cut breaks 27.8 Sr–P (3.21 Å) bonds per nm², for the two new faces together.", "The slab is bare and stoichiometric. A learned potential (PET-OMat) chose its cut and starting positions, from which r²SCAN relaxed it. A reconstruction may have been missed, and no other thickness was tried.", "The remaining notes are on the crystal's structure and ground state.", "r²SCAN can give a metal moments that are too large, or that the real one lacks, and can choose the wrong order."], "caution": "The crystal's structure or ground state is in some doubt; see the notes after the results.", "structure": {"cell": {"a": 3.792, "c": 11.457}, "sites": [["Sr", "2a", 0, 0, 0], ["Co", "4d", 0, 0.5, 0.25], ["P", "4e", 0, 0, 0.3462]], "relaxed_in": "r²SCAN", "starting_structure": "a measured one from the Crystallography Open Database", "slab": {"atoms": 20, "thickness_A": 11.5, "surface_cell": {"a": 5.36, "b": 5.36, "gamma": 90.0}}}, "values": {"surface_energy_J_per_m2": 0.92, "work_function_eV": 1.83, "tensile_surface_stress_averaged_over_directions_N_per_m": 1.2, "outer_atoms_move_out_from_slab_middle_A": {"Sr": -0.33}, "moment_within_spheres_of_topmost_atoms_μB": {"Co": 0.54}, "their_moment_within_spheres_in_the_crystal_μB": {"Co": 0.57}}, "ground_state": {"method": "r²SCAN", "program": "dft", "energy_above_hull_meV_per_atom": 0, "magnetic_order": "ferromagnetic", "kind_of_order_is_decided_in_this_method": false}, "notes_on_the_results": {"notes": ["The remaining notes are on the crystal's structure and ground state.", "The magnetic order is undecided, since the lowest states are too close to rank with confidence."]}, "run_times": {"this_property": ["The learned potential PET-OMat, first guess at the structure, which DFT may not use (5 atoms): 8 s on 4 vCPUs (AMD EPYC).", "The learned potential PET-OMat, screening and relaxations of candidate slabs, 3 runs (at most 96 atoms): from 23 s (1 face) to 70 s (12 faces) on 16 vCPUs (Intel Xeon), summing to 2.0 min.", "r²SCAN relaxation in a fixed cell, 3 runs (spin-polarised, cell with vacuum): from 21 s (20 atoms, 49 k-points, 4 steps) to 65 s (20 atoms, 50 k-points, 6 steps) on 16 vCPUs (AMD EPYC), summing to 2.0 min.", "r²SCAN single point (20 atoms, 121 k-points, spin-polarised, cell with vacuum): 67 s on 16 vCPUs (AMD EPYC).", "r²SCAN single point, 7 runs (spin-polarised): from 35 s (5 atoms, 2,565 k-points) to 2.2 min (30 atoms, 72 k-points, cell with vacuum) on 16 vCPUs (AMD EPYC), summing to 7.6 min.", "r²SCAN relaxation in a fixed cell, with its SCF unconverged (30 atoms, 30 k-points, spin-polarised, cell with vacuum, 1 step): 20 min on 16 vCPUs (AMD EPYC).", "r²SCAN relaxation in a fixed cell (30 atoms, 30 k-points, spin-polarised, cell with vacuum, 6 steps): 34 min on 32 vCPUs (AMD EPYC).", "Together these used 27 vCPU-hours.", "These runs were for 4 cuts of its faces together."]}}